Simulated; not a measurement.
{"formula": "In2GeI8", "space_group": "C2/m", "property": "band gap", "method": {"name": "HSE06, without phonons or spin–orbit coupling, but for the values that name the coupling", "program": "dft", "known_error": "In our tests on 31 oxides and halides of Zn, Cd, Ga, In, Ge, Sn or Sb, HSE06's gap was nearly always narrower than the measured one, by 0.55 eV on average."}, "notes": ["HSE06's band edges were sought on its k-mesh, at points where the ground state's bands lie at or near their edges, and where its own levels pointed to a narrower gap. So a place that symmetry doesn't fix is usually taken from those bands, and is only rough.", "The change that spin–orbit coupling makes to the gap is from HSE06 made self-consistent with it.", "Coordinates of k are in the reciprocal axes of the conventional cell."], "caution": "The crystal's structure or ground state is in some doubt; see the notes after the results.", "values": {"band_gap_eV": 2.28, "gap_type": "indirect", "valence_top_at": "near k = (1, 0.33, −0.46)", "conduction_bottom_at": "Γ", "least_direct_gap_eV": 2.52, "least_direct_gap_at": "near k = (0, 0, 0.08)", "band_gap_with_spin_orbit_eV": 2.22, "least_direct_gap_with_spin_orbit_eV": 2.3}, "structure": {"cell": {"a": 15.064, "b": 8.604, "c": 7.043, "beta": 91.36}, "sites": [["In", "4i", 0.1718, 0, 0.6088], ["Ge", "2a", 0, 0, 0], ["I", "4i", 0.1761, 0, 0.2193], ["I", "4i", 0.3415, 0, 0.7348], ["I", "8j", 0.0767, 0.2475, 0.7532]], "relaxed_in": "r²SCAN+rVV10", "starting_structure": "a calculated one from the Open Quantum Materials Database"}, "ground_state": {"method": "r²SCAN+rVV10", "program": "dft", "energy_above_hull_meV_per_atom": 30, "band_gap_eV": 1.79, "band_gap_with_spin_orbit_eV": 1.74, "magnetic_order": "none"}, "notes_on_the_results": {"notes": ["The remaining notes are on the crystal's structure and ground state.", "The crystal's relaxation moved far from the starting structure."]}, "run_times": {"this_property": ["HSE06 single point with band energies, 2 runs (11 atoms): 19 s (9 k-points, bands at 3 k-points) and 37 s (30 k-points, bands at 7 k-points) on 16 vCPUs.", "HSE06+SOC single point with band energies (11 atoms, 9 k-points, bands at 3 k-points): 96 s on 32 vCPUs (AMD EPYC).", "Together these used 66 vCPU-minutes."]}}